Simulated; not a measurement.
{"material": "amorphous Si₆₇N₃₃ at 2.327 g/cm³", "nominal_atomic_percent": {"N": 33.0, "Si": 67.0}, "how_its_cells_were_made": "Learned potentials (NEPs) cooled 6 melts of about 100 atoms (starting temperature 3100 to 3600 K) at 5.5 to 95 K/ps, at the stated density. Of several coolings of each, the amorphous one of lowest energy was annealed by the learned potential PET-MAD. The amorphous ones were 6 from NEP89. VASP, in r²SCAN+rVV10 without spin, then relaxed each glass's atoms at 0 K. Springs hindered gas molecules from forming while it was hot. The density is an input. So fast a quench leaves far more dangling bonds than a real film has, and the composition may really crystallise or unmix.", "cell": "Number 1 of 6. One cell's values scatter about the glass's.", "atoms_in_the_cell": {"N": 32, "Si": 65}, "structure": {"method": "A learned potential's quench, last relaxed in r²SCAN+rVV10 by our DFT code.", "cubic_cell_side_angstrom": 11.751, "positions_angstrom": {"N": [[1.3, 9.82, 5.99], [2.59, 1.52, 0.51], [0.69, 6.65, 10.2], [3.94, 10.19, 5.05], [4.28, 4.17, 4.93], [1.47, 4.21, 0.29], [8.69, 4.75, 0.0], [6.25, 3.21, 6.76], [4.3, 3.71, 11.69], [2.15, 5.29, 3.07], [5.04, 2.06, 2.16], [2.29, 0.7, 5.45], [4.93, 1.41, 4.94], [6.12, 4.69, 2.06], [6.66, 2.86, 11.62], [2.45, 2.89, 2.81], [2.85, 5.54, 8.71], [0.39, 4.96, 7.78], [3.46, 0.16, 2.95], [1.27, 0.14, 10.11], [0.79, 1.65, 7.52], [1.17, 7.8, 7.79], [6.71, 6.88, 0.25], [1.54, 3.57, 5.4], [11.22, 2.39, 9.68], [3.43, 7.52, 3.95], [2.31, 2.83, 9.7], [4.99, 3.95, 9.07], [3.45, 2.73, 7.17], [2.35, 10.44, 0.67], [1.63, 7.81, 1.87], [4.15, 6.71, 1.37]], "Si": [[3.96, 7.66, 11.65], [2.84, 7.01, 5.56], [9.09, 10.78, 1.88], [2.95, 9.29, 6.21], [4.77, 2.81, 5.97], [0.99, 1.68, 9.27], [4.24, 9.06, 3.66], [8.39, 3.0, 0.11], [10.82, 4.13, 2.66], [8.93, 3.85, 8.48], [5.87, 4.66, 7.72], [2.68, 3.08, 11.4], [1.52, 0.15, 0.11], [1.24, 6.25, 8.6], [1.95, 8.73, 0.39], [3.35, 1.63, 2.09], [7.4, 5.65, 10.97], [3.8, 6.89, 9.39], [5.96, 7.71, 8.96], [0.89, 11.35, 5.26], [0.19, 8.33, 10.69], [3.72, 0.17, 4.66], [5.5, 3.31, 1.13], [4.68, 5.62, 5.94], [2.73, 4.01, 4.14], [10.71, 7.79, 4.6], [2.73, 10.45, 2.39], [10.74, 10.49, 8.02], [1.36, 4.06, 2.04], [6.25, 8.42, 11.22], [5.69, 3.97, 10.61], [7.96, 3.07, 6.44], [6.73, 6.77, 5.4], [8.82, 8.67, 3.12], [8.2, 0.68, 3.44], [11.19, 0.31, 1.49], [9.97, 7.61, 1.4], [9.08, 2.58, 2.34], [0.13, 8.35, 2.63], [7.23, 3.9, 3.23], [7.71, 5.98, 8.62], [11.19, 4.1, 9.07], [6.05, 1.82, 3.58], [6.5, 7.99, 3.4], [11.21, 0.65, 6.77], [0.72, 4.99, 6.02], [2.84, 6.77, 2.53], [10.14, 5.38, 0.8], [9.6, 8.2, 10.94], [7.48, 8.11, 7.26], [10.55, 5.44, 4.64], [8.94, 11.37, 9.58], [5.86, 6.38, 1.72], [8.88, 0.86, 5.83], [9.51, 1.99, 9.98], [2.53, 8.85, 8.45], [1.99, 2.16, 6.38], [3.33, 3.76, 8.61], [8.27, 4.97, 5.03], [8.19, 10.04, 11.45], [8.4, 10.57, 7.39], [0.12, 8.73, 6.67], [0.88, 10.28, 9.44], [0.47, 10.66, 3.08], [0.24, 5.16, 11.08]]}}, "density": {"method": "It's an input.", "g_per_cm3": 2.33}, "pressure": {"method": "The static pressure at that density, in r²SCAN+rVV10 by our DFT code.", "known_error": "It was within 1.5 GPa of VASP's in 19 films. It depends on the quench, and isn't a prediction of a deposited film's stress.", "gpa": -4.6}, "thermal_conductivity": {"method": "Calculated by the harmonic theory of Allen and Feldman, in r²SCAN+rVV10 without spin, by our plane-wave PAW DFT code. That relaxed the cell's atoms again at its volume, to 0.003 eV/Å, and found its force constants by perturbation theory, at 500 eV and the k-point (¼, ¼, ¼). They were interpolated to 4×4×4 wavevectors. The long-ranged forces of the Born charges are left out in this cell, where the filled and empty levels at that k-point, which may be a defect's, lie within 0.5 eV, and the levels there are smeared by 0.05 eV. A mode's diffusivity sums its couplings to the others by the heat flux, and we gave that sum's delta function a Gaussian's standard deviation of 1.4 meV, which is four spacings of the lower half of the modes. The modes have Bose–Einstein statistics, and the structure is frozen at every temperature. Anharmonicity, the long free paths of sound waves, any electrons' heat and a film's interfaces are left out.", "known_error": "It failed its check, and can read far too low. For 17 films of silicon nitride, silicon and carbon at room temperature, it gave a median 0.7 of the measured value, and 0.4 to 1.0 for eight in ten. It told them apart no better than one constant does. Hydrogenated silicon came out at a third of the measured value, and a bulk diamond-like carbon at under a tenth. Three carbon films read 0.8 to 1.5 at room temperature, and 0.4 to 0.9 at 100 K.", "cautions": ["Some of these results are doubtful; see the notes after them."], "at_300_k_w_per_m_k": 0.791, "along_x_y_and_z_at_300_k_w_per_m_k": [0.729, 0.75, 0.894], "by_temperature_w_per_m_k": {"100 K": 0.407, "150 K": 0.576, "200 K": 0.68, "250 K": 0.747, "300 K": 0.791, "400 K": 0.843, "500 K": 0.871, "600 K": 0.887}, "notes_on_the_results": {"cautions": ["In this cell, halving or doubling the Gaussian changes the value at 100 K by 16%."]}}, "notes_on_the_results": {"remarks": ["The cells that count have small voids, as 2% of their volume lies over 2.5 Å from any atom."]}, "run_times": ["r²SCAN+rVV10 relaxation, perturbation theory and Allen–Feldman sums in our DFT code (97 atoms): 644 s on 16 vCPUs (AMD EPYC)."]}